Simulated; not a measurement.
{"formula": "Mg4SnSi", "space_group": "R-3m", "property": "relaxed structure and formation energy", "method": {"name": "r²SCAN", "program": "dft", "known_error": "On alloys and other crystals with few anions or none in our tests, it missed measured formation enthalpies by 0.05 eV per atom and volumes by 1.5% on average. Its competing phases and elements may have used one too. Put on one zero, their energies agreed within 0.13 meV per atom in nine of ten, but about one magnetic run in fifty ended in another state."}, "notes": ["A learned potential took the relaxation's first steps, and DFT finished it. No distortion of lower symmetry was looked for, except any that an order of spins or orbitals brings, so the crystal may be unstable against one.", "The values with spin–orbit coupling rest on a further run, with no atom moved. All the others leave it out.", "The hull is built from a list of measured and predicted phases of these elements, in the same method. Most of those were relaxed by a learned potential and then loosely by DFT, which in a few left the potential's cell as it was.", "A label such as Mg1 counts that element's sites, in the structure's order.", "The formation energy is relative to hcp Mg, grey Sn and diamond Si.", "Our list of phases has no other structure of this formula, so none was compared.", "The relaxed crystal is itself among the listed phases, one from the Materials Project.", "With spin–orbit coupling a gap in r²SCAN is usually too narrow, so it needn't be nearer the real one than the gap without."], "caution": "Some of these results are doubtful; see the notes after them.", "values": {"formation_energy_eV_per_atom": -0.212, "energy_above_hull_meV_per_atom": 20, "cohesive_energy_eV_per_atom": 2.67, "band_gap_eV": 0.19, "gap_is_direct": false, "least_direct_gap_eV": 0.98, "density_g_per_cm3": 2.88, "volume_Å3_per_atom": 23.45, "magnetic_order": "none", "formation_energy_with_spin_orbit_eV_per_atom": -0.212, "band_gap_with_spin_orbit_eV": 0.05, "least_direct_gap_with_spin_orbit_eV": 0.85, "dimensions_of_bonding": 3, "is_polar": false, "nearest_neighbours_Å": {"Mg–Si": 2.75, "Mg–Sn": 2.87}, "neighbours": {"Mg1": "3 Si at 2.81 Å, 1 Sn at 2.91 Å and 6 Mg (3 at 3.19 and 3 at 3.27 Å)", "Mg2": "1 Si at 2.75 Å, 3 Sn at 2.87 Å and 6 Mg (3 at 3.27 and 3 at 3.38 Å)", "Sn": "8 Mg (6 at 2.87 and 2 at 2.91 Å) [cube]", "Si": "8 Mg (2 at 2.75 and 6 at 2.81 Å) [cube]"}, "lowest_mixture_of_other_formulas": [{"formula": "Mg2Si", "space_group": "Fm-3m", "share_of_atoms": 0.5, "formation_energy_eV_per_atom": -0.204, "structure_is_from": "the Materials Project"}, {"formula": "Mg2Sn", "space_group": "Fm-3m", "share_of_atoms": 0.5, "formation_energy_eV_per_atom": -0.26, "structure_is_from": "the Materials Project"}], "energy_above_that_mixture_meV_per_atom": 20}, "structure": {"cell": {"a": 4.636, "c": 22.674}, "sites": [["Mg", "6c", 0, 0, 0.1283], ["Mg", "6c", 0, 0, 0.3788], ["Sn", "3a", 0, 0, 0], ["Si", "3b", 0, 0, 0.5]], "relaxed_in": "r²SCAN", "before_relaxation": {"source": "a calculated one from the Materials Project", "space_group": "R-3m", "cell": {"a": 4.668, "c": 22.748}, "sites": [["Mg", "6c", 0, 0, 0.1281], ["Mg", "6c", 0, 0, 0.3784], ["Sn", "3a", 0, 0, 0], ["Si", "3b", 0, 0, 0.5]]}}, "notes_on_the_results": {"notes": ["With a gap as narrow as this crystal's, r²SCAN can put the wrong valley lowest, as it does in Ge.", "No moments survive from a start with parallel spins.", "The band gap is indirect, from Γ to the zone-boundary point k = (0, 0.5, 1). The least direct gap lies at Γ. Here k is in the reciprocal axes of the conventional cell.", "In r²SCAN, a gap as narrow as this crystal's is often half the real one, or less."]}, "run_times": {"relaxation_and_ground_state": ["The learned potential PET-MAD, first guess at the structure, which DFT may not use (6 atoms): 13 s on 4 vCPUs (AMD EPYC).", "r²SCAN single point, 5 runs (6 atoms): from 4 s (108 k-points) to 7 s (256 k-points) on 4 vCPUs (AMD EPYC), summing to 27 s.", "r²SCAN relaxation (6 atoms, 196 k-points, 5 steps): 11 s on 4 vCPUs (AMD EPYC).", "r²SCAN single point with band energies, 2 runs (6 atoms, 196 k-points): 6 s (bands at 8 k-points) and 9 s (bands at 98 k-points) on 4 vCPUs (AMD EPYC).", "r²SCAN+SOC single point with band energies (6 atoms, 108 k-points, bands at 9 k-points): 6 s on 4 vCPUs (AMD EPYC).", "r²SCAN+SOC single point with band energies (6 atoms, 108 k-points, with a search for the band edges over many further k-points): 6 s on 16 vCPUs (AMD EPYC).", "Together these used 6.4 vCPU-minutes."]}}